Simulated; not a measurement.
{"formula": "Ba2B10O17", "space_group": "P-1", "property": "an insulator's quasiparticle gap, with spin–orbit coupling", "method": {"name": "G₀W₀ with spin–orbit coupling, starting from the crystal as relaxed in r²SCAN", "program": "dft", "run_in": "G₀W₀ with spin–orbit coupling", "as_run": ["G₀W₀ from r²SCAN, by the DFT code, on the structure that r²SCAN relaxed in the DFT code, with the screening's full dependence on frequency and without phonons. Each band edge is then moved as spin–orbit coupling moves it in r²SCAN."], "by_quantity": ["band gap, least direct gap: G₀W₀ from r²SCAN, plus r²SCAN's shift by spin–orbit coupling"], "in_general": "One step of many-body perturbation theory corrects the band edges, usually r²SCAN's. With elements beyond Ni, each then moves as spin–orbit coupling moves it in r²SCAN. Excitons and phonons are left out. On 23 heavy-atom crystals it missed measured gaps by 0.2 eV on average and 0.9 at worst, mostly too wide. Beyond those, CsF's was 0.8 too narrow. Copper's filled d levels make gaps about 1 eV too narrow, probably partly because our basis is incomplete. The DFT code calculates the quasiparticle levels, and r²SCAN's with and without the coupling. Our own scripts extrapolate the first in plane waves and k-points, interpolate them onto the crystal's denser bands, and add the coupling's effect.", "caveats": ["Leaving out phonons usually makes such a gap too wide, but G₀W₀ itself can fall short here, and the two errors then partly cancel: against measured gaps with the phonons' narrowing removed, G₀W₀ from r²SCAN was 0.3 eV too narrow in MgO and 0.9 in LiF.", "No parameter was fitted to measurement, but r²SCAN is G₀W₀'s usual start here because it came nearest to measured gaps in tests, which may have included this crystal."]}, "notes": ["G₀W₀ from r²SCAN, by the DFT code, on the structure that r²SCAN relaxed in the DFT code, with the screening's full dependence on frequency and without phonons. Each band edge is then moved as spin–orbit coupling moves it in r²SCAN.", "Leaving out phonons usually makes such a gap too wide, but G₀W₀ itself can fall short here, and the two errors then partly cancel: against measured gaps with the phonons' narrowing removed, G₀W₀ from r²SCAN was 0.3 eV too narrow in MgO and 0.9 in LiF."], "caution": "Some of these results are doubtful; see the notes after them.", "structure": {"cell": {"a": 6.732, "b": 9.926, "c": 10.116, "alpha": 76.09, "beta": 82.74, "gamma": 72.88}, "sites": [["Ba", "2i", 0.2279, 0.4775, 0.2097], ["Ba", "2i", 0.2477, 0.0219, 0.278], ["B", "2i", 0.0142, 0.7686, 0.4742], ["B", "2i", 0.1356, 0.2497, 0.9798], ["B", "2i", 0.2164, 0.7069, 0.8839], ["B", "2i", 0.2365, 0.5045, 0.5308], ["B", "2i", 0.247, 0.1071, 0.6979], ["B", "2i", 0.2698, 0.9905, 0.9532], ["B", "2i", 0.2727, 0.7991, 0.6299], ["B", "2i", 0.3008, 0.3894, 0.7828], ["B", "2i", 0.3577, 0.2436, 0.4765], ["B", "2i", 0.5038, 0.729, 0.0108], ["O", "2i", 0.0509, 0.1337, 0.6602], ["O", "2i", 0.0706, 0.6654, 0.9774], ["O", "2i", 0.1343, 0.0976, 0.0087], ["O", "2i", 0.121, 0.6242, 0.4482], ["O", "2i", 0.1603, 0.3117, 0.8327], ["O", "2i", 0.1564, 0.7767, 0.7538], ["O", "2i", 0.1668, 0.2311, 0.4301], ["O", "2i", 0.1674, 0.8293, 0.5153], ["O", "2i", 0.2491, 0.498, 0.6675], ["O", "2i", 0.2949, 0.2629, 0.0552], ["O", "2i", 0.3216, 0.0087, 0.8155], ["O", "2i", 0.3642, 0.8659, 0.0396], ["O", "2i", 0.3462, 0.3953, 0.4693], ["O", "2i", 0.3976, 0.1577, 0.6145], ["O", "2i", 0.4157, 0.6702, 0.9194], ["O", "2i", 0.4742, 0.8022, 0.6258], ["O", "2i", 0.469, 0.374, 0.8519]], "relaxed_in": "r²SCAN", "starting_structure": "a measured one from the Crystallography Open Database"}, "values": {"band_gap_by_G₀W₀_plus_r²SCAN's_shift_by_spin–orbit_coupling_in_eV": 9.02, "least_direct_gap_by_G₀W₀_plus_r²SCAN's_shift_by_spin–orbit_coupling_in_eV": 9.11, "excess_of_the_least_direct_gap_over_the_band_gap_by_G₀W₀_plus_r²SCAN's_shift_by_spin–orbit_coupling_in_eV": 0.09}, "notes_on_the_results": {"notes": ["Band gap in G₀W₀, with spin–orbit coupling: 9.02 eV, indirect, from the zone-boundary point k = (0.5, 0, 0) to Γ. The least direct gap is 9.11 eV, at Γ. Here k is in the reciprocal axes of the conventional cell. Without the coupling the band gap is 9.02 eV. The steps and the error that follow are of that gap.", "In r²SCAN, G₀W₀'s two edge states lie 6.47 eV apart. With bare exact exchange in place of r²SCAN's exchange and correlation they would lie 16.1 eV apart, so screening takes back 7.1 eV. The quasiparticles' weights Z are 0.82 at the top and 0.88 at the bottom.", "Convergence: 12 k-points, with the screening and the empty bands cut off at 100 eV, give an unconverged 8.31 eV. Extrapolating the mesh, from 4 and 12 points, changes that by 0.00 eV. Extrapolating the basis, by runs with harder PAW files and cutoffs of up to 260 eV on a coarser mesh, and by a remainder that is fitted to higher cutoffs in small cells, changes it by +0.71 eV. An edge lies between the mesh's points, where the correction is interpolated. The numerical error is about ±0.11 eV, mostly from the basis."], "on_the_method": {"caveats": ["An edge lies between the mesh's points, where the correction is interpolated. The numerical error is about ±0.11 eV, mostly from the basis."], "uncertainty_of_the_calculation": {"band gap": "0.11 eV"}}}, "run_times": {"this_calculation": ["G₀W₀@r²SCAN quasiparticle energies with their ground state, 3 runs (58 atoms): from 26 s (4 k-points, 1,573 bands, 100 eV screening cutoff) to 1.8 min (2 k-points, 3,165 bands, 165 eV screening cutoff) on 16 vCPUs (AMD EPYC), summing to 2.7 min.", "G₀W₀@r²SCAN quasiparticle energies with their ground state, 2 runs (58 atoms): 72 s (12 k-points, 1,573 bands, 100 eV screening cutoff) and 3.8 min (2 k-points, 6,111 bands, 260 eV screening cutoff) on 60 vCPUs (AMD EPYC).", "G₀W₀@r²SCAN quasiparticle energies with their ground state (58 atoms, 2 k-points, 1,573 bands, 100 eV screening cutoff): 60 s on 4 vCPUs (Intel Xeon).", "r²SCAN single point with band energies (58 atoms, 18 k-points, bands at 5 k-points): 10 s on 16 vCPUs (AMD EPYC).", "r²SCAN+SOC single point with band energies (58 atoms, 18 k-points, with a search for the band edges over many further k-points): 56 s on 16 vCPUs (AMD EPYC).", "Together these used 6.1 vCPU-hours."]}}